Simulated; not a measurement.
{"formula": "AgV4Se8", "space_group": "C2/m", "property": "altermagnetism and spin splitting", "method": {"name": "r²SCAN", "program": "dft", "known_error": "Its classing of a given order agreed with a second analysis for all 137 antiferromagnets in our tests, so it is as sure as the calculated order and structure."}, "notes": ["These values belong to the calculated collinear order, which may well not be the real one, and another order would have others.", "The remaining notes are on the crystal's structure and ground state.", "Without a U, r²SCAN can turn an insulating sulfide or selenide with moments into a metal, as r²SCAN did GaV₄S₈ in our tests, though most such metals had no gap in HSE06 either.", "r²SCAN can give a metal moments that are too large, or that the real one lacks, and can choose the wrong order."], "caution": "The crystal's structure or ground state is in some doubt; see the notes after the results.", "structure": {"cell": {"a": 12.192, "b": 7.121, "c": 8.693, "beta": 132.16}, "sites": [["Ag", "2a", 0, 0, 0], ["V", "4h", 0, 0.2826, 0.5], ["V", "4i", 0.2642, 0, 0.4866], ["Se", "4i", 0.0102, 0, 0.6975], ["Se", "4i", 0.4606, 0, 0.2479], ["Se", "8j", 0.2253, 0.2594, 0.2713]], "relaxed_in": "r²SCAN", "starting_structure": "a calculated one from the Alexandria database"}, "values": {"is_altermagnet": false, "largest_spin_moment_within_a_sphere_μB": 1.48}, "ground_state": {"method": "r²SCAN", "program": "dft", "energy_above_hull_meV_per_atom": 5, "magnetic_order": "antiferromagnetic", "kind_of_order_is_decided_in_this_method": false}, "notes_on_the_results": {"notes": ["In the calculated order, spins are parallel out to 6.24 Å, and opposed in all of the V2–V2 pairs at 6.32 Å and in all of the V1–V1 pairs at 6.47 Å. An element's sites are numbered as they come in the structure. The real crystal's pattern can be another.", "It isn't an altermagnet, since a translation takes one spin's atoms to the other's, which makes the two spins' bands the same at every k-point. None of the orders that were searched is one.", "The remaining notes are on the crystal's structure and ground state.", "The magnetic order is undecided, since the lowest states are too close to rank with confidence."]}}